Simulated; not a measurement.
{"material": "amorphous B₀.₆Y₀.₄O₁.₂₉N₀.₁₄ on Si₃Ge", "family": "amorphous insulators on silicon, germanium and other cubic channels", "design": {"channel": "Si3Ge", "host": "B", "guest": "Y", "share": 0.4, "nitrogen": 0.1}, "what": "one periodic stack of amorphous B₀.₆Y₀.₄O₁.₂₉N₀.₁₄ and Si₃Ge(001), with two interfaces", "formula": "Y22B33Ge24N9O85Si64", "method": "A stack is periodic, with two abrupt interfaces on Si₃Ge(001), and has no native oxide, interlayer, hydrogen or fixed charge. The insulator has just enough extra anions to take the electrons of the faces' cut bonds. The channel is an unstrained, ordered cell of eight atoms, and not a random alloy. The insulator was melted and quenched between the faces by the learned potential PET-MAD, with every mass set to 25 u, under restraints that keep the channel whole, its back bonds free of anions, the anions apart and the film unpolarised. Then r²SCAN relaxed it for up to about eight steps at one k-point, with the channel's inner planes held, and lined up the two sides by the potentials at their atoms. The insulator's edges are medians over 6 cells of the glass alone, which PET-MAD quenched and r²SCAN relaxed. They are from PBE0 with 1/ε∞ of exact exchange, in one snapshot of PET-MAD's zero-point and 300 K vibrations. The channel's edges are HSE06's at r²SCAN's lattice, with the valence edge raised as spin–orbit coupling raises r²SCAN's. The code is our DFT code, but for the channel's lattice and spin–orbit shift and the glass's ε∞, which are VASP's.", "check_against_measurements": {"summary": "This method failed its check, against internal photoemission from one group on 12 channels and photoemission from seven groups on silicon. Between channels, a change in the insulator's conduction edge over the channel's valence edge was 0.68 eV off (root mean square), where 0.5 was allowed and predicting no change gives 0.70. A change of insulator was 0.69 eV off for electrons, against 0.64, and 0.87 for holes, against 0.92. Without silica, both were about twice as far off as predicting no change. Against internal photoemission, the conduction edges of insulators other than silica lay 0.5 eV too low on silicon, on average, and 0.5 eV too high on germanium. Barriers for holes were 0.7 eV too high on average, and Al₂O₃'s and HfO₂'s on silicon 0.9 to 2.3 eV too high. Nine of the alloy channels weren't compared, SiGe among them. The channel's gap, which the barrier for electrons subtracts, is unchecked, as are the density, the permittivity and the bonds.", "properties": {}}, "caveats": ["The potential feels no long-range field, and it sets where the ions near the interface end up, and so the interface's dipole. Melting eight pairs again in r²SCAN moved their mean barriers by up to 0.7 eV, and the standard errors leave that out.", "A stack has a gap if r²SCAN gives it over 0.3 eV at its one k-point. The others are averaged in, and the mean is unsound if they are the majority.", "By our own rule, a cell is partly crystallised if its cations' strongest Bragg peak is over half a perfect crystal's. Glassy ones have 0.15 to 0.4 of it, and some lie between.", "The hybrid's gaps of these glasses can miss those of real films by about 2 eV either way. Silica's is 9.9 eV against a measured 8.9 (Afanas'ev and Stesmans, 2000)."], "this_stack": {"electron_barrier_ev": 2.54, "hole_barrier_ev": 3.405, "r2scan_gap_at_one_k_point_ev": 0.728}, "mean_of_all_stacks": {"electron_barrier_ev": 2.409, "hole_barrier_ev": 3.536, "percent_with_a_gap": 90.0}, "partly_crystallised": false, "strongest_bragg_peak_of_the_cations": 0.177, "mean_atom_of_the_channel_faces": {"bonds_to_insulator_anions": 1.938, "bonds_to_insulator_cations": 0.0, "bonds_along_the_face": 0.0, "share_with_under_four_bonds": 0.062}, "largest_force_left_ev_angstrom": 0.186, "quench_ps": 14.1, "structure_from_learned_potential": {"lattice_angstrom": [[10.99, 0.0, 0.0], [0.0, 10.99, 0.0], [0.0, 0.0, 33.41]], "sites_fractional": [["Si", 0.0186, 0.0368, 0.4175], ["Si", 0.2272, 0.2286, 0.3989], ["Si", 0.0235, 0.5419, 0.4127], ["Si", 0.2329, 0.7373, 0.4092], ["Si", 0.5148, 0.0101, 0.4118], ["Si", 0.7203, 0.2202, 0.4162], ["Si", 0.5284, 0.5141, 0.4157], ["Si", 0.7238, 0.7311, 0.4109], ["Ge", 0.1155, 0.3873, 0.3705], ["Si", 0.3825, 0.1218, 0.369], ["Ge", 0.113, 0.8804, 0.374], ["Si", 0.3803, 0.623, 0.3739], ["Ge", 0.6241, 0.3681, 0.373], ["Si", 0.8733, 0.1295, 0.3741], ["Ge", 0.6194, 0.8714, 0.3698], ["Si", 0.877, 0.6354, 0.3713], ["Si", 0.9942, 0.2489, 0.3299], ["Ge", 0.2469, 0.9968, 0.3297], ["Si", 0.9985, 0.7547, 0.3291], ["Ge", 0.2562, 0.5028, 0.3295], ["Si", 0.5006, 0.2518, 0.3288], ["Ge", 0.7533, 0.0008, 0.3303], ["Si", 0.4959, 0.7462, 0.3291], ["Ge", 0.7527, 0.4992, 0.3308], ["Si", 0.1236, 0.1264, 0.2878], ["Si", 0.3764, 0.3736, 0.2878], ["Si", 0.1236, 0.6264, 0.2878], ["Si", 0.3764, 0.8736, 0.2878], ["Si", 0.6236, 0.1264, 0.2878], ["Si", 0.8764, 0.3736, 0.2878], ["Si", 0.6236, 0.6264, 0.2878], ["Si", 0.8764, 0.8736, 0.2878], ["Si", 0.9986, 0.0014, 0.2476], ["Si", 0.2514, 0.2486, 0.2476], ["Si", 0.9986, 0.5014, 0.2476], ["Si", 0.2514, 0.7486, 0.2476], ["Si", 0.4986, 0.0014, 0.2476], ["Si", 0.7514, 0.2486, 0.2476], ["Si", 0.4986, 0.5014, 0.2476], ["Si", 0.7514, 0.7486, 0.2476], ["Ge", 0.1236, 0.3736, 0.2065], ["Si", 0.3764, 0.1264, 0.2065], ["Ge", 0.1236, 0.8736, 0.2065], ["Si", 0.3764, 0.6264, 0.2065], ["Ge", 0.6236, 0.3736, 0.2065], ["Si", 0.8764, 0.1264, 0.2065], ["Ge", 0.6236, 0.8736, 0.2065], ["Si", 0.8764, 0.6264, 0.2065], ["Si", 0.9986, 0.2486, 0.1645], ["Ge", 0.2514, 0.0014, 0.1645], ["Si", 0.9986, 0.7486, 0.1645], ["Ge", 0.2514, 0.5014, 0.1645], ["Si", 0.4986, 0.2486, 0.1645], ["Ge", 0.7514, 0.0014, 0.1645], ["Si", 0.4986, 0.7486, 0.1645], ["Ge", 0.7514, 0.5014, 0.1645], ["Si", 0.1236, 0.1264, 0.1234], ["Si", 0.3764, 0.3736, 0.1234], ["Si", 0.1236, 0.6264, 0.1234], ["Si", 0.3764, 0.8736, 0.1234], ["Si", 0.6236, 0.1264, 0.1234], ["Si", 0.8764, 0.3736, 0.1234], ["Si", 0.6236, 0.6264, 0.1234], ["Si", 0.8764, 0.8736, 0.1234], ["Si", 0.0001, 0.0015, 0.0842], ["Si", 0.2463, 0.2528, 0.0794], ["Si", 0.0019, 0.4984, 0.0808], ["Si", 0.2518, 0.751, 0.0837], ["Si", 0.4989, 0.0002, 0.0806], ["Si", 0.7586, 0.2438, 0.0824], ["Si", 0.5053, 0.497, 0.0847], ["Si", 0.7529, 0.7504, 0.0855], ["Ge", 0.1072, 0.3669, 0.0322], ["Si", 0.375, 0.1259, 0.0385], ["Ge", 0.1266, 0.8801, 0.0436], ["Si", 0.3838, 0.6277, 0.0466], ["Ge", 0.6356, 0.3728, 0.0431], ["Si", 0.8905, 0.1271, 0.0406], ["Ge", 0.6297, 0.8654, 0.042], ["Si", 0.8843, 0.6411, 0.0446], ["Si", 0.0003, 0.2136, 0.9845], ["Ge", 0.2187, 0.0251, 0.9975], ["Si", 0.9982, 0.7698, 0.001], ["Ge", 0.2712, 0.499, 0.0015], ["Si", 0.4891, 0.2721, 0.0026], ["Ge", 0.7776, 0.9798, 0.0022], ["Si", 0.5233, 0.7218, 0.0026], ["Ge", 0.7535, 0.5263, 0.0024], ["O", 0.361, 0.5422, 0.6299], ["B", 0.4985, 0.7873, 0.5281], ["B", 0.9325, 0.099, 0.7829], ["O", 0.9784, 0.6084, 0.6687], ["B", 0.2753, 0.8103, 0.536], ["O", 0.9464, 0.2733, 0.5246], ["O", 0.2522, 0.8175, 0.8092], ["O", 0.0511, 0.3796, 0.574], ["Y", 0.8412, 0.6732, 0.8305], ["O", 0.5051, 0.4581, 0.4607], ["N", 0.1173, 0.1531, 0.6913], ["O", 0.1544, 0.5341, 0.6061], ["O", 0.8229, 0.2598, 0.8517], ["O", 0.6648, 0.808, 0.7035], ["B", 0.2597, 0.8049, 0.85], ["Y", 0.4175, 0.8136, 0.622], ["O", 0.313, 0.2611, 0.7007], ["O", 0.4907, 0.736, 0.5669], ["Y", 0.6714, 0.3558, 0.8093], ["Y", 0.9769, 0.5914, 0.92], ["O", 0.7609, 0.7955, 0.4528], ["O", 0.686, 0.5694, 0.7986], ["B", 0.2881, 0.316, 0.8382], ["O", 0.0588, 0.0263, 0.882], ["O", 0.0315, 0.168, 0.7691], ["O", 0.7885, 0.3014, 0.7556], ["O", 0.8965, 0.2479, 0.9525], ["Y", 0.3903, 0.3368, 0.7583], ["B", 0.5855, 0.6889, 0.8826], ["N", 0.9321, 0.0747, 0.8249], ["B", 0.7162, 0.814, 0.4911], ["O", 0.705, 0.1935, 0.7006], ["O", 0.9366, 0.8775, 0.6982], ["O", 0.7905, 0.0683, 0.8803], ["N", 0.8506, 0.4757, 0.8678], ["O", 0.4942, 0.6825, 0.7874], ["Y", 0.7113, 0.2125, 0.9214], ["B", 0.454, 0.074, 0.6299], ["Y", 0.1495, 0.1091, 0.6287], ["B", 0.9576, 0.9495, 0.6653], ["O", 0.9143, 0.733, 0.7684], ["O", 0.8539, 0.7094, 0.5584], ["B", 0.3809, 0.865, 0.4694], ["O", 0.964, 0.4889, 0.4522], ["Y", 0.9, 0.9323, 0.9144], ["B", 0.9035, 0.3593, 0.8608], ["O", 0.5755, 0.7153, 0.6452], ["B", 0.0177, 0.2675, 0.5582], ["O", 0.3358, 0.0406, 0.6311], ["O", 0.5405, 0.9806, 0.6284], ["O", 0.5836, 0.8025, 0.8665], ["O", 0.7241, 0.8353, 0.8121], ["O", 0.483, 0.4446, 0.7015], ["B", 0.4372, 0.5516, 0.717], ["N", 0.3864, 0.8347, 0.5113], ["B", 0.0246, 0.6789, 0.7755], ["Y", 0.6916, 0.1046, 0.6445], ["O", 0.0404, 0.6173, 0.8105], ["N", 0.6133, 0.77, 0.5097], ["O", 0.423, 0.1402, 0.8922], ["O", 0.4594, 0.949, 0.4524], ["O", 0.1364, 0.1329, 0.4204], ["O", 0.4666, 0.7933, 0.9665], ["B", 0.4714, 0.2017, 0.8618], ["B", 0.145, 0.4067, 0.5998], ["O", 0.8983, 0.8686, 0.9813], ["O", 0.588, 0.2376, 0.8582], ["Y", 0.3944, 0.3545, 0.6515], ["B", 0.1496, 0.1333, 0.7812], ["O", 0.5016, 0.468, 0.8004], ["O", 0.3887, 0.2413, 0.8296], ["O", 0.9144, 0.7583, 0.8873], ["O", 0.3362, 0.5364, 0.7419], ["O", 0.4219, 0.8538, 0.7493], ["Y", 0.2499, 0.6069, 0.7996], ["O", 0.6628, 0.4937, 0.5106], ["O", 0.3903, 0.3808, 0.9912], ["O", 0.2472, 0.6904, 0.8659], ["O", 0.2923, 0.9017, 0.874], ["O", 0.0721, 0.7093, 0.9642], ["O", 0.1354, 0.6334, 0.4243], ["O", 0.3127, 0.5672, 0.9547], ["Y", 0.9054, 0.0677, 0.5199], ["Y", 0.092, 0.7565, 0.6904], ["B", 0.7597, 0.3605, 0.6012], ["O", 0.6333, 0.6178, 0.4214], ["Y", 0.3655, 0.9775, 0.7953], ["O", 0.804, 0.8787, 0.5143], ["O", 0.0575, 0.9133, 0.6416], ["B", 0.7339, 0.5009, 0.8868], ["O", 0.618, 0.1106, 0.4238], ["Y", 0.4959, 0.4792, 0.9402], ["O", 0.8881, 0.0512, 0.6575], ["Y", 0.317, 0.7552, 0.9274], ["N", 0.7564, 0.2728, 0.4619], ["O", 0.6965, 0.6234, 0.8806], ["O", 0.7755, 0.2491, 0.6084], ["O", 0.2551, 0.3994, 0.8109], ["N", 0.494, 0.6708, 0.7135], ["B", 0.5625, 0.5755, 0.7944], ["O", 0.9716, 0.0179, 0.4618], ["O", 0.2279, 0.2989, 0.8746], ["O", 0.1211, 0.6845, 0.7491], ["O", 0.6608, 0.421, 0.9055], ["O", 0.7178, 0.1347, 0.519], ["B", 0.8711, 0.8248, 0.5447], ["O", 0.2676, 0.9418, 0.9543], ["B", 0.6795, 0.2246, 0.4957], ["O", 0.9595, 0.9, 0.5593], ["O", 0.6052, 0.6024, 0.9848], ["O", 0.5018, 0.1908, 0.6321], ["B", 0.5808, 0.4174, 0.4915], ["O", 0.2955, 0.811, 0.4456], ["Y", 0.7853, 0.868, 0.7477], ["O", 0.7428, 0.4702, 0.5932], ["O", 0.215, 0.3217, 0.6176], ["O", 0.0426, 0.1558, 0.573], ["B", 0.4705, 0.7429, 0.7499], ["O", 0.8366, 0.5259, 0.9582], ["O", 0.4876, 0.6376, 0.9], ["B", 0.2219, 0.1811, 0.7145], ["O", 0.1556, 0.079, 0.8201], ["O", 0.544, 0.9575, 0.8187], ["B", 0.8461, 0.1309, 0.8518], ["N", 0.1203, 0.1297, 0.9681], ["O", 0.5757, 0.2966, 0.5035], ["B", 0.0502, 0.0587, 0.8432], ["B", 0.6881, 0.2498, 0.7372], ["O", 0.5799, 0.2544, 0.7583], ["O", 0.8554, 0.0582, 0.7553], ["O", 0.0218, 0.3236, 0.8596], ["B", 0.6172, 0.8678, 0.8315], ["O", 0.2224, 0.7085, 0.6398], ["O", 0.1134, 0.4575, 0.9073], ["Y", 0.6637, 0.637, 0.5616], ["Y", 0.8506, 0.4172, 0.495], ["B", 0.2519, 0.5902, 0.6266], ["O", 0.5574, 0.264, 0.9597], ["Y", 0.091, 0.7623, 0.5822], ["B", 0.9547, 0.4963, 0.6724], ["N", 0.2517, 0.1419, 0.7571], ["O", 0.9328, 0.3856, 0.676], ["Y", 0.9289, 0.2019, 0.7083], ["O", 0.1769, 0.7442, 0.5252], ["Y", 0.2448, 0.0752, 0.9066], ["B", 0.1196, 0.3682, 0.8816], ["O", 0.7464, 0.0278, 0.9532], ["O", 0.2712, 0.8546, 0.5753], ["B", 0.5845, 0.7284, 0.6858]]}, "structure_after_r2scan": {"lattice_angstrom": [[10.99, 0.0, 0.0], [0.0, 10.99, 0.0], [0.0, 0.0, 33.41]], "sites_fractional": [["Si", 0.0155, 0.0299, 0.4142], ["Si", 0.2194, 0.2189, 0.3959], ["Si", 0.0198, 0.5427, 0.4141], ["Si", 0.2304, 0.7357, 0.4092], ["Si", 0.5162, 0.0068, 0.4132], ["Si", 0.7175, 0.2205, 0.4166], ["Si", 0.5252, 0.5141, 0.4149], ["Si", 0.7211, 0.7297, 0.4108], ["Ge", 0.1129, 0.3868, 0.3716], ["Si", 0.3848, 0.1196, 0.37], ["Ge", 0.1128, 0.876, 0.3726], ["Si", 0.3781, 0.623, 0.3742], ["Ge", 0.6213, 0.3665, 0.3733], ["Si", 0.8708, 0.1307, 0.3742], ["Ge", 0.6184, 0.871, 0.3698], ["Si", 0.8766, 0.6355, 0.3719], ["Si", 0.993, 0.2481, 0.3297], ["Ge", 0.2467, 0.9966, 0.3295], ["Si", 0.9968, 0.752, 0.3283], ["Ge", 0.2544, 0.5018, 0.3297], ["Si", 0.4997, 0.2505, 0.3285], ["Ge", 0.7526, 0.0012, 0.33], ["Si", 0.4947, 0.7453, 0.329], ["Ge", 0.7519, 0.4988, 0.331], ["Si", 0.1236, 0.1264, 0.2878], ["Si", 0.3764, 0.3736, 0.2878], ["Si", 0.1236, 0.6264, 0.2878], ["Si", 0.3764, 0.8736, 0.2878], ["Si", 0.6236, 0.1264, 0.2878], ["Si", 0.8764, 0.3736, 0.2878], ["Si", 0.6236, 0.6264, 0.2878], ["Si", 0.8764, 0.8736, 0.2878], ["Si", 0.9986, 0.0014, 0.2476], ["Si", 0.2514, 0.2486, 0.2476], ["Si", 0.9986, 0.5014, 0.2476], ["Si", 0.2514, 0.7486, 0.2476], ["Si", 0.4986, 0.0014, 0.2476], ["Si", 0.7514, 0.2486, 0.2476], ["Si", 0.4986, 0.5014, 0.2476], ["Si", 0.7514, 0.7486, 0.2476], ["Ge", 0.1236, 0.3736, 0.2065], ["Si", 0.3764, 0.1264, 0.2065], ["Ge", 0.1236, 0.8736, 0.2065], ["Si", 0.3764, 0.6264, 0.2065], ["Ge", 0.6236, 0.3736, 0.2065], ["Si", 0.8764, 0.1264, 0.2065], ["Ge", 0.6236, 0.8736, 0.2065], ["Si", 0.8764, 0.6264, 0.2065], ["Si", 0.9986, 0.2486, 0.1645], ["Ge", 0.2514, 0.0014, 0.1645], ["Si", 0.9986, 0.7486, 0.1645], ["Ge", 0.2514, 0.5014, 0.1645], ["Si", 0.4986, 0.2486, 0.1645], ["Ge", 0.7514, 0.0014, 0.1645], ["Si", 0.4986, 0.7486, 0.1645], ["Ge", 0.7514, 0.5014, 0.1645], ["Si", 0.1236, 0.1264, 0.1234], ["Si", 0.3764, 0.3736, 0.1234], ["Si", 0.1236, 0.6264, 0.1234], ["Si", 0.3764, 0.8736, 0.1234], ["Si", 0.6236, 0.1264, 0.1234], ["Si", 0.8764, 0.3736, 0.1234], ["Si", 0.6236, 0.6264, 0.1234], ["Si", 0.8764, 0.8736, 0.1234], ["Si", 0.9999, 0.0002, 0.0842], ["Si", 0.2454, 0.2517, 0.0791], ["Si", 0.0008, 0.4977, 0.0807], ["Si", 0.2507, 0.7511, 0.084], ["Si", 0.4975, 0.9994, 0.0807], ["Si", 0.7572, 0.2443, 0.0828], ["Si", 0.5045, 0.4974, 0.0847], ["Si", 0.7506, 0.7522, 0.0849], ["Ge", 0.1037, 0.3646, 0.0315], ["Si", 0.3703, 0.1211, 0.038], ["Ge", 0.1234, 0.8753, 0.0431], ["Si", 0.3803, 0.6269, 0.047], ["Ge", 0.6312, 0.3699, 0.043], ["Si", 0.8862, 0.1246, 0.0411], ["Ge", 0.6238, 0.8646, 0.0407], ["Si", 0.8794, 0.6375, 0.0444], ["Si", 0.9948, 0.209, 0.9853], ["Ge", 0.212, 0.0202, 0.9966], ["Si", 0.9906, 0.7675, 0.0009], ["Ge", 0.2688, 0.4951, 0.0035], ["Si", 0.4845, 0.2681, 0.0032], ["Ge", 0.7733, 0.9792, 0.0027], ["Si", 0.5142, 0.7205, 0.0021], ["Ge", 0.7432, 0.5252, 0.0034], ["O", 0.3397, 0.533, 0.6258], ["B", 0.4944, 0.7633, 0.5276], ["B", 0.914, 0.0866, 0.7806], ["O", 0.954, 0.5902, 0.6699], ["B", 0.2727, 0.7913, 0.5338], ["O", 0.9645, 0.262, 0.5118], ["O", 0.2609, 0.8137, 0.8065], ["O", 0.0394, 0.3757, 0.5648], ["Y", 0.8314, 0.6656, 0.8287], ["O", 0.4997, 0.4578, 0.4596], ["N", 0.0915, 0.1431, 0.6871], ["O", 0.1309, 0.5246, 0.6027], ["O", 0.807, 0.2587, 0.8483], ["O", 0.6622, 0.782, 0.6948], ["B", 0.2599, 0.7952, 0.8475], ["Y", 0.4087, 0.7577, 0.6206], ["O", 0.2826, 0.2583, 0.6962], ["O", 0.4791, 0.6942, 0.5633], ["Y", 0.6477, 0.3427, 0.8048], ["Y", 0.959, 0.5877, 0.9204], ["O", 0.7485, 0.7944, 0.4534], ["O", 0.6851, 0.5539, 0.7922], ["B", 0.2748, 0.3232, 0.8326], ["O", 0.0453, 0.023, 0.8792], ["O", 0.0117, 0.1519, 0.7642], ["O", 0.7592, 0.2754, 0.752], ["O", 0.891, 0.2467, 0.9532], ["Y", 0.3707, 0.3356, 0.7516], ["B", 0.5621, 0.6768, 0.8769], ["N", 0.9166, 0.0737, 0.823], ["B", 0.7105, 0.8105, 0.4924], ["O", 0.676, 0.1543, 0.6998], ["O", 0.9148, 0.8673, 0.6953], ["O", 0.7857, 0.0712, 0.881], ["N", 0.8359, 0.4729, 0.8665], ["O", 0.5136, 0.681, 0.7701], ["Y", 0.7095, 0.2134, 0.9228], ["B", 0.4202, 0.0532, 0.6275], ["Y", 0.1145, 0.0959, 0.6245], ["B", 0.9344, 0.9343, 0.6613], ["O", 0.9015, 0.7274, 0.7658], ["O", 0.8587, 0.7124, 0.5591], ["B", 0.3811, 0.8568, 0.4691], ["O", 0.9546, 0.4985, 0.4539], ["Y", 0.8909, 0.9289, 0.9143], ["B", 0.8877, 0.3575, 0.8577], ["O", 0.6009, 0.6779, 0.634], ["B", 0.013, 0.2612, 0.549], ["O", 0.2991, 0.0462, 0.6258], ["O", 0.4972, 0.9518, 0.6292], ["O", 0.5456, 0.7818, 0.8558], ["O", 0.7113, 0.8207, 0.8099], ["O", 0.4608, 0.4301, 0.693], ["B", 0.4193, 0.5419, 0.7054], ["N", 0.3846, 0.8145, 0.5099], ["B", 0.0141, 0.6795, 0.7736], ["Y", 0.6594, 0.0762, 0.642], ["O", 0.0326, 0.6181, 0.8084], ["N", 0.6151, 0.7652, 0.5145], ["O", 0.3985, 0.1375, 0.8855], ["O", 0.4645, 0.94, 0.4537], ["O", 0.135, 0.1246, 0.4198], ["O", 0.4551, 0.786, 0.965], ["B", 0.4549, 0.2017, 0.8573], ["B", 0.1237, 0.3992, 0.594], ["O", 0.8917, 0.8679, 0.9817], ["O", 0.5743, 0.2279, 0.8549], ["Y", 0.3691, 0.3312, 0.6446], ["B", 0.1304, 0.1205, 0.7767], ["O", 0.4914, 0.4708, 0.7893], ["O", 0.3804, 0.2562, 0.8252], ["O", 0.8963, 0.7535, 0.8867], ["O", 0.3238, 0.5398, 0.7327], ["O", 0.4054, 0.8377, 0.7353], ["Y", 0.2405, 0.6064, 0.7945], ["O", 0.6579, 0.4972, 0.5094], ["O", 0.3854, 0.3763, 0.9918], ["O", 0.2511, 0.6769, 0.8602], ["O", 0.2716, 0.8866, 0.8749], ["O", 0.0594, 0.7084, 0.9625], ["O", 0.1352, 0.6309, 0.4251], ["O", 0.3021, 0.5597, 0.9554], ["Y", 0.8999, 0.0649, 0.5144], ["Y", 0.0679, 0.7437, 0.6876], ["B", 0.7552, 0.3418, 0.5971], ["O", 0.6317, 0.6156, 0.4209], ["Y", 0.3581, 0.9653, 0.781], ["O", 0.7992, 0.878, 0.5142], ["O", 0.0339, 0.8954, 0.6382], ["B", 0.7165, 0.4961, 0.8833], ["O", 0.6188, 0.1075, 0.4252], ["Y", 0.488, 0.4752, 0.9409], ["O", 0.8655, 0.0351, 0.6522], ["Y", 0.3043, 0.7451, 0.9265], ["N", 0.749, 0.2779, 0.4621], ["O", 0.6753, 0.6162, 0.8742], ["O", 0.7392, 0.2403, 0.6132], ["O", 0.2395, 0.4009, 0.8032], ["N", 0.4794, 0.6596, 0.6968], ["B", 0.5653, 0.57, 0.7827], ["O", 0.9666, 0.0036, 0.4579], ["O", 0.2145, 0.3099, 0.8685], ["O", 0.1109, 0.691, 0.7476], ["O", 0.6456, 0.4166, 0.9031], ["O", 0.7171, 0.1433, 0.5204], ["B", 0.8712, 0.8272, 0.5437], ["O", 0.258, 0.9336, 0.9536], ["B", 0.6741, 0.2303, 0.4962], ["O", 0.9621, 0.9032, 0.556], ["O", 0.5958, 0.6002, 0.9851], ["O", 0.4809, 0.166, 0.6298], ["B", 0.5765, 0.4208, 0.4909], ["O", 0.2906, 0.8173, 0.4442], ["Y", 0.7643, 0.8512, 0.7442], ["O", 0.771, 0.4437, 0.5804], ["O", 0.1899, 0.3134, 0.6126], ["O", 0.0193, 0.1541, 0.5686], ["B", 0.4648, 0.7316, 0.7345], ["O", 0.8186, 0.5187, 0.9576], ["O", 0.4735, 0.6292, 0.8997], ["B", 0.1959, 0.1728, 0.7098], ["O", 0.1385, 0.0693, 0.8157], ["O", 0.5305, 0.9401, 0.8074], ["B", 0.8335, 0.1304, 0.8503], ["N", 0.1086, 0.1199, 0.9673], ["O", 0.5698, 0.3004, 0.5043], ["B", 0.0353, 0.0541, 0.8402], ["B", 0.6587, 0.2214, 0.7345], ["O", 0.5495, 0.2356, 0.7543], ["O", 0.8362, 0.0376, 0.7546], ["O", 0.0065, 0.3238, 0.8554], ["B", 0.5964, 0.8492, 0.8237], ["O", 0.1989, 0.6915, 0.6392], ["O", 0.0949, 0.4593, 0.9033], ["Y", 0.667, 0.6296, 0.5654], ["Y", 0.8491, 0.4174, 0.4974], ["B", 0.2271, 0.5767, 0.6242], ["O", 0.5507, 0.2585, 0.9597], ["Y", 0.0801, 0.7543, 0.5785], ["B", 0.9261, 0.4792, 0.6726], ["N", 0.2312, 0.1301, 0.7515], ["O", 0.9002, 0.369, 0.6752], ["Y", 0.9008, 0.1804, 0.7046], ["O", 0.1652, 0.7454, 0.5213], ["Y", 0.2307, 0.0624, 0.905], ["B", 0.1043, 0.3724, 0.8767], ["O", 0.741, 0.0268, 0.9534], ["O", 0.2746, 0.819, 0.575], ["B", 0.591, 0.701, 0.6746]]}, "definitions": "The barrier for holes is the channel's valence edge less the insulator's, and that for electrons is the insulator's conduction edge less the channel's. By our own rule, the glass's valence edge passes over one filled level for every 20 anions, which in oxides usually puts it 0.2 to 0.7 eV under the highest, and with nitrogen can put it further. Its conduction edge passes over up to as many empty levels that are spread over fewer than ten atoms.", "run_times": ["r²SCAN and HSE06 on the channel's crystal in our DFT code (8 atoms): 120 s on 16 vCPUs (Intel Xeon).", "melt, quench and vibrations of the glass with PET-MAD, 6 runs (114 atoms): 2,441 to 2,933 s each on 4 vCPUs (AMD EPYC).", "r²SCAN relaxation of the glass in our DFT code, 6 runs (114 atoms): 241 to 974 s each on 16 vCPUs (AMD EPYC, Intel Xeon).", "levels of the glass in our DFT code, once with HSE06 and twice with dielectric-dependent PBE0, 6 runs (114 atoms): 187 to 387 s each on 16 vCPUs (AMD EPYC, Intel Xeon).", "melt and quench of the insulator on the channel with PET-MAD, 10 runs (237 atoms): 617 to 4,186 s each on 16 vCPUs (AMD EPYC, Intel Xeon).", "r²SCAN relaxation of the stack in our DFT code, 10 runs (237 atoms): 182 to 443 s each on 16 vCPUs (AMD EPYC, Intel Xeon)."]}